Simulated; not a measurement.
{"formula": "Hf2Pt2GaSb", "space_group": "I-42d", "property": "infrared spectrum", "method": {"name": "r²SCAN, from the harmonic vibrations at Γ and the Born charges", "program": "dft", "known_error": "In our tests of r²SCAN on 200 measured infrared and Raman lines of 41 crystals, half of the frequencies were within 1.6% and nine in ten within 7%, soft ones worst, but no intensity was compared with a measurement."}, "notes": ["By symmetry, the optical modes are 2A1 + 4B1, seen in Raman spectra alone; 4B2 + 10E, seen in both Raman and infrared spectra; and 3A2, seen in neither.", "Only a few kinds of bond are examined in naming a mode's motion, so it may also stretch others.", "The lines are at their harmonic, transverse frequencies. Stability away from Γ wasn't calculated. Intensities are areas, averaged over directions and for a mole of the formula as it's written. A relative one has the largest as 100, and is null where symmetry forbids the line. Brackets give the direction of the field that is absorbed. Only the main shares of the kinetic energy are given.", "The values leave out spin–orbit coupling.", "The remaining notes are on the crystal's structure and ground state.", "In an intermetallic compound, boride, carbide or silicide of a transition metal, the gap in r²SCAN can be too wide as well as too narrow.", "With spin–orbit coupling a gap in r²SCAN is usually too narrow, so it needn't be nearer the real one than the gap without."], "values": {"infrared_active_lines": 14, "strongest_line_cm-1": 170, "its_intensity_km_per_mol": 342, "total_intensity_km_per_mol": 780, "highest_polar_longitudinal_frequency_cm-1": 202, "lines": [{"frequency_cm-1": 96, "symmetry": "E (⊥ c)", "relative_intensity": 1, "raman_active": true, "kinetic_energy": "Pt 57%, Hf 42%"}, {"frequency_cm-1": 98, "symmetry": "E (⊥ c)", "relative_intensity": 0, "raman_active": true, "kinetic_energy": "Pt 50%, Hf 30%, Sb 17%"}, {"frequency_cm-1": 103, "symmetry": "B1", "relative_intensity": null, "raman_active": true, "kinetic_energy": "Hf 48%, Sb 29%, Pt 19%"}, {"frequency_cm-1": 110, "symmetry": "E (⊥ c)", "relative_intensity": 0, "raman_active": true, "kinetic_energy": "Hf 56%, Pt 26%"}, {"frequency_cm-1": 113, "symmetry": "A1", "relative_intensity": null, "raman_active": true, "kinetic_energy": "Pt 69%, Hf 31%"}, {"frequency_cm-1": 113, "symmetry": "A2", "relative_intensity": null, "raman_active": false, "kinetic_energy": "Pt 70%, Hf 30%"}, {"frequency_cm-1": 120, "symmetry": "E (⊥ c)", "relative_intensity": 1, "raman_active": true, "kinetic_energy": "Hf 38%, Ga 31%, Pt 28%"}, {"frequency_cm-1": 120, "symmetry": "B2 (∥ c)", "relative_intensity": 4, "raman_active": true, "kinetic_energy": "Pt 74%, Sb 20%"}, {"frequency_cm-1": 129, "symmetry": "E (⊥ c)", "relative_intensity": 0, "raman_active": true, "kinetic_energy": "Hf 45%, Sb 37%"}, {"frequency_cm-1": 131, "symmetry": "B1", "relative_intensity": null, "raman_active": true, "kinetic_energy": "Pt 53%, Ga 25%, Hf 20%"}, {"frequency_cm-1": 138, "symmetry": "A2", "relative_intensity": null, "raman_active": false, "kinetic_energy": "Pt 77%, Hf 23%"}, {"frequency_cm-1": 154, "symmetry": "A1", "relative_intensity": null, "raman_active": true, "kinetic_energy": "Hf 69%, Pt 31%"}, {"frequency_cm-1": 156, "symmetry": "B2 (∥ c)", "relative_intensity": 26, "raman_active": true, "kinetic_energy": "Hf 53%, Sb 28%, Pt 19%"}, {"frequency_cm-1": 159, "symmetry": "A2", "relative_intensity": null, "raman_active": false, "kinetic_energy": "Pt 52%, Hf 48%"}, {"frequency_cm-1": 160, "symmetry": "E (⊥ c)", "relative_intensity": 32, "raman_active": true, "kinetic_energy": "Hf 55%, Ga 24%"}, {"frequency_cm-1": 170, "symmetry": "E (⊥ c)", "relative_intensity": 100, "raman_active": true, "kinetic_energy": "Ga 42%, Pt 38%, Sb 16%"}, {"frequency_cm-1": 174, "symmetry": "B2 (∥ c)", "relative_intensity": 39, "raman_active": true, "kinetic_energy": "Ga 53%, Pt 31%, Sb 15%"}, {"frequency_cm-1": 176, "symmetry": "B1", "relative_intensity": null, "raman_active": true, "kinetic_energy": "Sb 51%, Pt 27%, Ga 20%", "motion": "stretches Pt–Sb"}, {"frequency_cm-1": 182, "symmetry": "B2 (∥ c)", "relative_intensity": 5, "raman_active": true, "kinetic_energy": "Pt 34%, Ga 34%, Sb 23%", "motion": "stretches Pt–Sb"}, {"frequency_cm-1": 185, "symmetry": "E (⊥ c)", "relative_intensity": 8, "raman_active": true, "kinetic_energy": "Ga 48%, Hf 23%, Pt 17%"}, {"frequency_cm-1": 197, "symmetry": "E (⊥ c)", "relative_intensity": 5, "raman_active": true, "kinetic_energy": "Hf 41%, Sb 34%, Ga 24%"}, {"frequency_cm-1": 199, "symmetry": "B1", "relative_intensity": null, "raman_active": true, "kinetic_energy": "Ga 51%, Hf 31%, Sb 17%"}, {"frequency_cm-1": 201, "symmetry": "E (⊥ c)", "relative_intensity": 4, "raman_active": true, "kinetic_energy": "Sb 47%, Hf 30%, Pt 21%", "motion": "stretches Pt–Sb"}]}, "structure": {"cell": {"a": 6.26, "c": 12.493}, "sites": [["Hf", "8c", 0, 0, 0.2443], ["Pt", "8d", 0.245, 0.25, 0.125], ["Ga", "4a", 0, 0, 0], ["Sb", "4b", 0, 0, 0.5]], "relaxed_in": "r²SCAN", "starting_structure": "a calculated one from the Open Quantum Materials Database"}, "ground_state": {"method": "r²SCAN", "program": "dft", "energy_above_hull_meV_per_atom": 0, "magnetic_order": "none"}, "notes_on_the_results": {"notes": ["The Born charges, as means over directions and each element's atoms, are 2.58 for Hf, −3.84 for Pt, 1.42 for Ga and 1.10 for Sb."]}, "run_times": {"this_property": ["r²SCAN DFPT Γ-point phonons, permittivity and Born charges with their ground state (12 atoms, 5×5×5 k-mesh, further k-points of its own for the field's response): 1.8 min on 16 vCPUs (AMD EPYC)."]}}